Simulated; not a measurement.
{"formula": "SmTaO4", "space_group": "P2/c", "property": "relaxed structure and formation energy", "method": {"name": "r²SCAN", "program": "our DFT code", "known_error": "On compounds of trivalent lanthanides with 4f in the core in our tests, it missed measured volumes by 1.5% and five formation enthalpies by 0.1 eV per atom on average. Its competing phases and elements may have used one too. Put on one zero, their energies agreed within 0.13 meV per atom in nine of ten, but about one magnetic run in fifty ended in another state."}, "notes": ["A learned potential took the relaxation's first steps, and DFT finished it. No distortion of lower symmetry was looked for, except any that an order of spins or orbitals brings, so the crystal may be unstable against one.", "The values with spin–orbit coupling rest on a further run, with no atom moved. All the others leave it out. In our tests on six compounds, our DFT code and VASP differed by 0.01 eV per atom on average in the coupling's effect on the formation energy.", "The hull is built from a list of measured and predicted phases of these elements, in the same method. Most of those were relaxed by a learned potential and then loosely by DFT, which in a few left the potential's cell as it was.", "A label such as O1 counts that element's sites, in the structure's order.", "The formation energy is relative to rhombohedral Sm, bcc Ta and O₂ molecules.", "Sm is calculated as trivalent, with its 4f electrons held in the core, so their moment and levels are left out. Its PAW file is pslibrary's, regenerated with an added f projector that was set by agreement with VASP.", "Holding 4f in the core leaves false steps in formation energy from one lanthanide to the next. In our tests against measurement, and relative to La₂O₃, the sesquioxides in plain r²SCAN are bound too weakly by 0.4 eV for each Pr, 0.25 for Nd and 0.1 for Sm, and too strongly by up to 0.1 for Tb to Er and 0.2 for Tm. Gd's and Lu's, with 4f in the valence, are 0.15 and 0.2 too weak on that scale. The steps are smaller in alloys. The energy above the hull mostly cancels these steps. A frozen 4f shell overstates the lanthanides' contraction. In our r²SCAN tests against measured cells, insulators' volumes were typically 2% too large with Pr or Nd and 1 to 2% too small with Dy to Tm, against 0.5% too large with Y, La or Lu. Sm's empty 4f level may really lie below the conduction band, and narrow the gap.", "The gap in r²SCAN is usually too narrow, unless a real 4f level lies inside it.", "Its values with spin–orbit coupling are our DFT code's without it, plus the changes that VASP finds in r²SCAN, since our DFT code can't add it with our PAW files that hold 4f electrons in the core."], "structure": {"cell": {"a": 5.195, "b": 5.54, "c": 5.388, "beta": 96.7}, "sites": [["Sm", "2e", 0, 0.2355, 0.25], ["Ta", "2f", 0.5, 0.6905, 0.25], ["O", "4g", 0.255, 0.089, 0.6063], ["O", "4g", 0.2721, 0.4383, 0.99]], "relaxed_in": "r²SCAN", "before_relaxation": {"source": "a calculated one from the Materials Project", "space_group": "P2/c", "cell": {"a": 5.203, "b": 5.539, "c": 5.394, "beta": 96.68}, "sites": [["Sm", "2e", 0, 0.2355, 0.25], ["Ta", "2f", 0.5, 0.691, 0.25], ["O", "4g", 0.2548, 0.0879, 0.6059], ["O", "4g", 0.2719, 0.4387, 0.9897]]}}, "values": {"formation_energy_eV_per_atom": -3.535, "energy_above_hull_meV_per_atom": 0, "band_gap_eV": 4.53, "gap_is_direct": false, "least_direct_gap_eV": 4.91, "density_g_per_cm3": 8.52, "volume_Å3_per_atom": 12.83, "magnetic_order_without_4f_moments": "none", "formation_energy_with_spin_orbit_eV_per_atom": -3.518, "band_gap_with_spin_orbit_eV": 4.48, "least_direct_gap_with_spin_orbit_eV": 4.86, "dimensions_of_bonding": 3, "is_polar": false, "nearest_neighbours_Å": {"Ta–O": 1.87, "Sm–O": 2.35}, "neighbours": {"Sm": "8 O at 2.35 to 2.55 Å", "Ta": "6 O (2 at 1.87, 2 at 1.98 and 2 at 2.22 Å)", "O1": "1 Ta at 1.87 Å and 2 Sm at 2.35 and 2.41 Å", "O2": "2 Ta at 1.98 and 2.22 Å and 2 Sm at 2.38 and 2.55 Å"}, "shortest_distances_of_other_pairs_Å": {"Ta–Ta": 3.42, "Sm–Ta": 3.54, "Sm–Sm": 3.75}, "lowest_mixture_of_other_formulas": [{"formula": "SmTa3O9", "space_group": "P2_1/m", "share_of_atoms": 0.542, "formation_energy_eV_per_atom": -3.309, "structure_is_by_analogy": true}, {"formula": "Sm3TaO7", "space_group": "C222_1", "share_of_atoms": 0.458, "formation_energy_eV_per_atom": -3.652, "structure_is_from": "the Materials Project"}], "energy_above_that_mixture_meV_per_atom": -69}, "measured": ["Measured on SmTaO4 (C2/c): density 8.55 g/cm³ (X-ray diffraction).", "Measured on SmTaO4 (monoclinic): optical gap 3.68 eV (diffuse reflectance).", "Measured on SmTaO4 (C2/c): optical gap 3.68 eV (diffuse reflectance)."], "notes_on_the_results": {"notes": ["Through its 8 O, Sm shares edges with 4 Sm and 4 Ta, and corners with 4 Ta. Through its 6 O, Ta shares edges with 4 Sm and 2 Ta, and corners with 4 Sm.", "Another structure of this formula, one from the Materials Project in space group C2/c, lies 4 meV per atom above the crystal, which counts as a tie, and has nearly the same volume.", "The relaxed crystal is itself among the listed phases, one from the Materials Project, and the Materials Project or the COD lists a sample in its space group.", "No moments survive from a start with parallel spins.", "The band gap is indirect, from Γ to a point near k = (0.36, 0.5, 0.37). The least direct gap lies at a point near k = (0.29, 0.5, 0.44). Here k is in the reciprocal axes of the conventional cell.", "In VASP's r²SCAN, the gap with spin–orbit coupling is 4.47 eV, against 4.52 eV without it."]}, "run_times": {"relaxation_and_ground_state": ["The learned potential PET-OMat, first guess at the structure, which DFT may not use (12 atoms): 9 s on 4 vCPUs (AMD EPYC).", "Our DFT code, r²SCAN single point, 2 runs (12 atoms): 9 s (60 k-points, spin-polarised) and 13 s (240 k-points) on 4 vCPUs (AMD EPYC).", "Our DFT code, r²SCAN relaxation (12 atoms, 60 k-points, 7 steps): 18 s on 4 vCPUs (AMD EPYC).", "Our DFT code, r²SCAN single point with band energies (12 atoms, 60 k-points, bands at 135 k-points): 7 s on 16 vCPUs (AMD EPYC).", "Our DFT code, r²SCAN single point with band energies, 3 runs (12 atoms, 60 k-points): from 4 s (bands at 6 k-points) to 9 s (bands at 18 k-points) on 4 vCPUs (AMD EPYC), summing to 21 s."]}}